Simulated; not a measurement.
{"formula": "BaSr2Al2Sn2", "space_group": "Immm", "property": "orbital make-up of the electronic states", "method": {"name": "r²SCAN, with Löwdin's projections of the states", "program": "our DFT code", "known_error": "In our tests on 61 crystals, our DFT code and VASP agreed within 0.05 eV on a centre and 1 point on a share nine times in ten, but another choice of orbitals often changes a share by 10 to 60% of itself, and typically moves a centre by 0.1 eV, or by 0.3 for an early metal's d and 0.7 for a metal's p."}, "notes": ["Our DFT code projects the states on free atoms' orbitals, made orthogonal by Löwdin's method, and our own script averages over energy, so counts and shares are approximate.", "A shell's centre is the mean energy of the middle 80% of its filled states, over all its element's atoms, and its marks are the means around their 10% and 90% points. Its count includes its share of the bonds, so a formally empty shell has one too.", "Energies are from the Fermi level, and states are counted down to −17 eV. A shell may have gaps between its marks, so its centre is a mean and needn't be a level. Weight in a distant band can pull a mark far out, and the centre too.", "Densities of states are of both spins, and are converged to about 5%, except beside narrow peaks and in dips. Those at the Fermi level are averaged over about 0.1 eV, so beside a steep edge they take in its tail.", "The rest of the states lies in shells that aren't named, such as most elements' outer s, or in no orbital, as between the atoms. Most metals' empty p shells aren't projected on, so their neighbours' counts and shares take in part of that weight.", "The empty d shells of Ba and Sr are projected on for the shares, and not for the counts.", "The d shells of Ba and Sr are wide enough to take in part of the neighbours' states, so their weight at the Fermi level can be too high.", "These states are calculated without spin–orbit coupling, which would split Ba 5p and Sn 5p."], "values": {"filled_shells": {"Ba 5p": {"electrons_per_atom": 6.0, "centre_eV": -13.68, "lower_mark_eV": -13.8, "upper_mark_eV": -13.3}, "Al 3p": {"electrons_per_atom": 2.6, "centre_eV": -2.29, "lower_mark_eV": -7.0, "upper_mark_eV": -0.5}, "Sn 5s": {"electrons_per_atom": 1.5, "centre_eV": -7.29, "lower_mark_eV": -8.2, "upper_mark_eV": -3.9}, "Sn 5p": {"electrons_per_atom": 3.7, "centre_eV": -1.8, "lower_mark_eV": -4.1, "upper_mark_eV": -0.8}}, "states_at_the_fermi_level_per_eV_per_atom": 0.3, "mean_states_per_eV_per_atom_in_ranges_from_the_fermi_level": {"−1.5 to 0 eV": 0.62, "−0.3 to 0 eV": 0.27, "0 to 0.3 eV": 0.26, "0 to 1.5 eV": 0.49}, "shares_at_the_fermi_level_percent": {"Ba 5d": 28, "Sr 4d": 27, "Al 3p": 22, "Sn 5p": 15, "the rest": 8}, "states_at_the_fermi_level_per_eV_per_atom_of_its_element": {"Ba 5d": 0.58, "Sr 4d": 0.28, "Al 3p": 0.23, "Sn 5s": 0.002, "Sn 5p": 0.15}}, "structure": {"cell": {"a": 4.537, "b": 5.131, "c": 19.993}, "sites": [["Ba", "2a", 0, 0, 0], ["Sr", "4j", 0.5, 0, 0.1829], ["Al", "4i", 0, 0, 0.4357], ["Sn", "4j", 0.5, 0, 0.3578]], "relaxed_in": "r²SCAN", "starting_structure": "a calculated one from the Open Quantum Materials Database"}, "ground_state": {"method": "r²SCAN", "program": "our DFT code", "energy_above_hull_meV_per_atom": 0, "magnetic_order": "none"}, "notes_on_the_results": {"notes": ["Within 1.5 eV of the Fermi level the density of states, per eV and atom and averaged over about 0.1 eV, is highest (1.05) at −1.20 eV. It stays above half of that from −2.18 to −0.83 eV, which reaches beyond those 1.5 eV. Within 1.5 eV of the Fermi level it is lowest (0.25) at +0.20 eV."]}, "run_times": {"this_property": ["Our DFT code, r²SCAN single point with density of states, 2 runs (7 atoms, 8×8×8 k-mesh, 15×15×15 k-mesh for the density of states): 34 to 35 s each on 16 vCPUs (AMD EPYC).", "Of these, the runs added for the analysis of the shells (methods run: r²SCAN) used 9.1 vCPU-minutes.", "Of these, the runs added for the analysis of the Fermi level (methods run: r²SCAN) used 9.3 vCPU-minutes.", "A calculation may also rest on runs that weren't added for it."]}}